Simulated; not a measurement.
{"formula": "CsEuCr2O8", "space_group": "P-3m1", "property": "orbital make-up of the electronic states", "method": {"name": "r²SCAN, with Löwdin's projections of the states", "program": "our DFT code", "known_error": "In our tests on 61 crystals, our DFT code and VASP agreed within 0.05 eV on a centre and 1 point on a share nine times in ten, but another choice of orbitals often changes a share by 10 to 60% of itself, and typically moves a centre by 0.1 eV, or by 0.3 for an early metal's d and 0.7 for a metal's p."}, "notes": ["Our DFT code projects the states on free atoms' orbitals, made orthogonal by Löwdin's method, and our own script averages over energy, so counts and shares are approximate.", "A shell's centre is the mean energy of the middle 80% of its filled states, over all its element's atoms, and its marks are the means around their 10% and 90% points. Its count includes its share of the bonds, so a formally empty shell has one too.", "What a shell has below the lowest energy that is counted, as in the 2s bands of N, O and F, is left out, so its count can be short.", "Energies are from the valence-band top, and states are counted down to −12 eV, or −17 for Cs 5p. A shell may have gaps between its marks, so its centre is a mean and needn't be a level. Weight in a distant band can pull a mark far out, and the centre too.", "The shares of the highest filled and the lowest empty state are means over any states that are degenerate with them. Those within 0.3 eV can differ, since a flatter band nearby can outweigh that state.", "The rest of the states lies in shells that aren't named, such as most elements' outer s, or in no orbital, as between the atoms. Most metals' empty p shells aren't projected on, so their neighbours' counts and shares take in part of that weight.", "The empty d shell of Cs isn't projected on, so the other atoms' shares take in part of that weight.", "The d shell of Eu is wide enough to take in part of the neighbours' states, so its weight in the filled states can be too high.", "These states are calculated without spin–orbit coupling, which would split Cs 5p and Eu 4f.", "The remaining notes are on the crystal's structure and ground state.", "r²SCAN puts Eu's filled 4f levels too high, which narrows the gap of a compound of divalent Eu or closes it, and its volume can be 5% too small. It also binds trivalent Eu too weakly, by about 0.6 eV for each Eu atom beyond its usual error, in our test against measurement.", "Beside the open 4f shell of trivalent Ce, Eu or Yb, the gap in r²SCAN usually opens at the 4f levels, and was 4 to 8 times too narrow in our tests on five oxides.", "r²SCAN can choose the wrong magnetic order, or give one to a crystal that really has none."], "caution": "The crystal's structure or ground state is in some doubt; see the notes after the results.", "values": {"filled_shells": {"Cs 5p": {"electrons_per_atom": 6.0, "centre_eV": -5.83, "lower_mark_eV": -5.9, "upper_mark_eV": -4.9}, "Eu 5d": {"electrons_per_atom": 1.1, "centre_eV": -2.93, "lower_mark_eV": -4.4, "upper_mark_eV": -1.0}, "Eu 4f": {"electrons_per_atom": 6.2, "centre_eV": -0.79, "lower_mark_eV": -1.8, "upper_mark_eV": -0.1}, "Cr 3d": {"electrons_per_atom": 3.9, "centre_eV": -3.75, "lower_mark_eV": -4.3, "upper_mark_eV": -3.2}, "O 2p": {"electrons_per_atom": 4.7, "centre_eV": -2.16, "lower_mark_eV": -4.0, "upper_mark_eV": -0.6}}, "shares_within_0.3_eV_of_the_valence_band_top_percent": {"Eu 4f": 65, "O 2p": 32, "Cr 3d": 1, "the rest": 2}, "shares_within_0.3_eV_of_the_conduction_band_bottom_percent": {"Eu 4f": 85, "O 2p": 12, "Cr 3d": 1, "the rest": 1}, "shares_of_the_highest_filled_state_percent": {"Eu 4f": 62, "O 2p": 36, "the rest": 2}, "shares_of_the_lowest_empty_state_percent": {"Eu 4f": 92, "O 2p": 5, "Cr 3d": 1, "the rest": 2}, "other_spins_edge_below_the_valence_band_top_eV": 0.37, "other_spins_edge_above_the_conduction_band_bottom_eV": 2.08, "top_and_bottom_have_opposite_spins": false}, "structure": {"cell": {"a": 5.829, "c": 8.259}, "sites": [["Cs", "1a", 0, 0, 0], ["Eu", "1b", 0, 0, 0.5], ["Cr", "2d", "1/3", "2/3", 0.2635], ["O", "2d", "1/3", "2/3", 0.0702], ["O", "6i", 0.1786, 0.8214, 0.3287]], "relaxed_in": "r²SCAN", "starting_structure": "a guess, made by putting other elements into another crystal's structure, and relaxing or resizing it with learned potentials"}, "ground_state": {"method": "r²SCAN", "program": "our DFT code", "energy_above_hull_meV_per_atom": 0, "magnetic_order": "ferromagnetic", "kind_of_order_is_decided_in_this_method": false}, "notes_on_the_results": {"notes": ["The highest energy at which Cs 5p holds most of the states is −5.76 eV, and the next band begins 1.30 eV above that.", "The remaining notes are on the crystal's structure and ground state.", "Its Eu has a moment of about 6 μB, which marks it as trivalent, or nearly so. The real trivalent ion has no moment in its ground state, since its orbital moment, which is left out here, cancels its spin. r²SCAN also puts its one empty majority-spin 4f level at or just above the Fermi level, which closes any real gap or makes it far too narrow.", "The magnetic order is undecided, since the lowest states are too close to rank with confidence."]}, "run_times": {"this_property": ["Our DFT code, r²SCAN single point with density of states (12 atoms, 144 k-points, 847-point k-mesh for the density of states, spin-polarised): 49 s on 16 vCPUs (Intel Xeon)."]}}